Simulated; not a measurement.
{"series": "Hf0.5Zr0.5O2 with 1 Be on cation sites and 1 anion vacancy, in a cell of 32 formula units, as a (111) film", "what_changes": "the strain", "about": "These values are gathered from the members' own records, and the series may have further members that aren't given here. A pair of members is compared in the methods that have both. The methods disagree on it if two put it in opposite orders, each by more than any stated margin, and it's otherwise too close to tell if one is within that margin. Signs are counted likewise. A percentage is null where the mean size is within the margin. Agreement between methods doesn't show that they're right.", "quantities": [{"quantity": "the monoclinic (P2₁/c) phase's energy over that of the polar phase in the film's named orientation, in meV per formula unit"}, {"quantity": "the tetragonal (P4₂/nmc) phase's energy over that of the polar phase in the film's named orientation, in meV per formula unit"}, {"quantity": "the best-oriented polar phase's energy over that of the polar phase in the film's named orientation, in meV per formula unit"}, {"quantity": "the polar phase's gap, in eV", "methods_and_checks": ["DFT, from structures that the learned potential PET-MAD proposed. Each semilocal functional has its own relaxations, and any other method is a single point on those of r²SCAN+rVV10. A film is a bulk cell, strained from its own composition's stress-free polar phase. The gap counts a defect's level. The nearest checks against measurements follow. The HSE06 gap, against a film of Hf0.5Zr0.5O2: 6% too high on 1 value (mark 10%). This met our marks."], "agreement": {"margin": 0.03, "all methods": {"on_each_pair's_order": {"agree": 1, "disagree": 0, "too_close_to_tell": 2}}, "r²SCAN against r²SCAN+rVV10": {"on_each_pair's_order": {"agree": 2, "disagree": 0, "too_close_to_tell": 1}, "mean_difference": 0.0567, "mean_absolute_difference_as_percent_of_the_mean_size": 1.3}, "PBEsol against r²SCAN+rVV10": {"on_each_pair's_order": {"agree": 1, "disagree": 0, "too_close_to_tell": 2}, "mean_difference": -0.43, "mean_absolute_difference_as_percent_of_the_mean_size": 10.0}, "LDA against r²SCAN+rVV10": {"on_each_pair's_order": {"agree": 1, "disagree": 0, "too_close_to_tell": 2}, "mean_difference": -0.46, "mean_absolute_difference_as_percent_of_the_mean_size": 10.7}, "HSE06 against r²SCAN+rVV10": {"on_each_pair's_order": {"agree": 2, "disagree": 0, "too_close_to_tell": 1}, "mean_difference": 1.18, "mean_absolute_difference_as_percent_of_the_mean_size": 27.4}}}, {"quantity": "the barrier to uniform reversal by the tetragonal structure, in meV per formula unit"}, {"quantity": "the barrier to uniform reversal across the cation planes, in meV per formula unit"}, {"quantity": "the barrier on the lowest free path found, in meV per formula unit"}, {"quantity": "the polarisation that reverses by the tetragonal structure, in μC/cm²", "methods_and_checks": ["DFT, from structures that the learned potential PET-MAD proposed. Each semilocal functional has its own relaxations, and any other method is a single point on those of r²SCAN+rVV10. A film is a bulk cell, strained from its own composition's stress-free polar phase. The nearest checks against measurements follow, for r²SCAN+rVV10. The polarisation by the tetragonal route, against spontaneous ones inferred from Y-doped HfO2 films: 12% off on 3 values (mark 20%). This met our marks. That polarisation, against √3 times the remanent one of (111) HfO2 films with Ce, Y or Zr: 2.1 times as large on 5 values (mark 20%); the changes are 46% off; 2 of 2 go the right way. This missed our marks. A remanent value counts only the part of a film that is polar and switches."], "agreement": {"margin": 0.3, "all methods": {"on_each_pair's_order": {"agree": 3, "disagree": 0}}, "r²SCAN against r²SCAN+rVV10": {"on_each_pair's_order": {"agree": 3, "disagree": 0}, "mean_absolute_difference_as_percent_of_the_mean_size": 4.8}, "PBEsol against r²SCAN+rVV10": {"on_each_pair's_order": {"agree": 3, "disagree": 0}, "mean_difference": 0.767, "mean_absolute_difference_as_percent_of_the_mean_size": 1.7}, "LDA against r²SCAN+rVV10": {"on_each_pair's_order": {"agree": 3, "disagree": 0}, "mean_difference": 2.23, "mean_absolute_difference_as_percent_of_the_mean_size": 5.1}}}, {"quantity": "the polarisation that reverses across the cation planes, in μC/cm²", "methods_and_checks": ["DFT, from structures that the learned potential PET-MAD proposed. Each semilocal functional has its own relaxations, and any other method is a single point on those of r²SCAN+rVV10. A film is a bulk cell, strained from its own composition's stress-free polar phase. The nearest checks against measurements follow, for r²SCAN+rVV10. The polarisation by the tetragonal route, against spontaneous ones inferred from Y-doped HfO2 films: 12% off on 3 values (mark 20%). This met our marks. That polarisation, against √3 times the remanent one of (111) HfO2 films with Ce, Y or Zr: 2.1 times as large on 5 values (mark 20%); the changes are 46% off; 2 of 2 go the right way. This missed our marks. A remanent value counts only the part of a film that is polar and switches."], "agreement": {"margin": 0.3, "all methods": {"on_each_pair's_order": {"agree": 3, "disagree": 0}}, "r²SCAN against r²SCAN+rVV10": {"on_each_pair's_order": {"agree": 3, "disagree": 0}, "mean_difference": 1.37, "mean_absolute_difference_as_percent_of_the_mean_size": 2.0}, "PBEsol against r²SCAN+rVV10": {"on_each_pair's_order": {"agree": 3, "disagree": 0}, "mean_difference": -0.167, "mean_absolute_difference_as_percent_of_the_mean_size": 0.3}, "LDA against r²SCAN+rVV10": {"on_each_pair's_order": {"agree": 3, "disagree": 0}, "mean_difference": -0.333, "mean_absolute_difference_as_percent_of_the_mean_size": 0.5}}}]}